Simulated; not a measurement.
{"material": "amorphous Mg₂Nb₂O₇ on GaN", "family": "amorphous insulators on GaN and silicon carbide", "design": {"channel": "GaN", "host": "Mg", "guest": "Nb", "share": 0.5, "nitrogen": 0}, "what": "one cell of amorphous Mg₂Nb₂O₇", "formula": "Mg20Nb20O70", "method": "Quenched from the melt with the learned potential PET-MAD, which also gave the vibrations, and relaxed with its cell in r²SCAN (our DFT code). The gap with vibrations is from one snapshot, so its difference from the gap at rest is noisy. A gap is at Γ. It passes over one filled level for every 20 anions, and up to as many empty ones that are spread over fewer than ten atoms. The number of empty levels that are passed over is 1 in r²SCAN, 0 in HSE06, and in dielectric-dependent PBE0 0 at rest and 2 in the snapshot. So those four gaps may not all end on the same level. With no empty level passed over in each, and the same filled ones, the gaps would be 3.83, 4.91, 5.88 and 5.56 eV. Our DFT code is version 0.2.0, and VASP is version 6.6.1, in our patched build r10. PET-MAD gives forces in two ways, as the gradient of its energy and by a quicker direct prediction, which needn't agree with it. This cell was quenched with the gradient, and the glasses in the method's own check against measurements with the direct forces. The optical permittivity is from r²SCAN in VASP.", "check_against_measurements": {"summary": "Barriers for holes were compared with 18 photoemission values from three groups, mostly of simple oxides on GaN. A change of insulator within one group's values was 0.63 eV off, against 1.03 eV for predicting no change, but among the metal oxides alone it was hardly better than predicting no change. Barriers for electrons failed the same check (1.6 eV off, no better than no change), and oxynitrides, the interface's own dipole and the other properties are unchecked.", "properties": {"barrier for holes": {"bar": "missed, with an error in a change of 0.63 eV, where 0.5 was allowed and predicting no change gives 1.03", "least_change_taken_as_resolved": "0.65 eV"}}, "failed": {"barrier for electrons": "an error in a change of 1.63 eV, against a bar of 0.50 and 1.60 for predicting no change"}}, "known_limit": "Against 12 measured cases on GaN and SiC, ten of this method's conduction edges were within about 0.8 eV, as often high as low. MgO's was about 3 eV too low, and that of an oxide of Al and Ti 1.5 eV too high. So a change in the barrier for electrons between insulators was no better than predicting none.", "caveats": ["By our own rule, a cell is partly crystallised if its cations' strongest Bragg peak is over half a perfect crystal's. Glassy ones have 0.15 to 0.4 of it, and some lie between.", "The hybrid's gaps of these glasses can miss those of real films by about 2 eV either way. Silica's is 9.9 eV against a measured 8.9 (Afanas'ev and Stesmans, 2000), and MgO's barriers on GaN are 2.3 eV for holes and 0.1 for electrons, against a measured 1.2 and 2.8 (Supardan and colleagues, 2019)."], "quench_ps": 13.8, "partly_crystallised": false, "density_g_cm3": 3.967, "optical_permittivity_zz": 3.677, "gap_ev": {"r2scan": 3.881, "hse06": 4.909, "dielectric_dependent_pbe0": 5.88, "dielectric_dependent_pbe0_with_vibrations": 5.793}, "cations": {"Mg": {"anions_around": 5.05, "median_bond_angstrom": 2.045}, "Nb": {"anions_around": 5.5, "median_bond_angstrom": 1.923}}, "largest_force_left_ev_angstrom": 0.019, "structure_from_learned_potential": {"lattice_angstrom": [[11.376, 0.0, 0.0], [0.0, 11.376, 0.0], [0.0, 0.0, 11.376]], "sites_fractional": [["Mg", 0.1762, 0.2677, 0.8275], ["O", 0.2386, 0.2235, 0.0858], ["O", 0.2919, 0.2953, 0.682], ["Nb", 0.6876, 0.339, 0.2889], ["O", 0.4607, 0.5371, 0.5616], ["Nb", 0.9063, 0.2712, 0.6797], ["O", 0.0492, 0.2182, 0.9607], ["O", 0.0674, 0.3835, 0.4597], ["Nb", 0.7233, 0.7835, 0.0886], ["O", 0.3182, 0.9556, 0.0155], ["O", 0.5265, 0.3155, 0.5827], ["O", 0.931, 0.0997, 0.0963], ["O", 0.8256, 0.2717, 0.828], ["Nb", 0.015, 0.6435, 0.9983], ["O", 0.9964, 0.7845, 0.4208], ["Mg", 0.5474, 0.9766, 0.5737], ["O", 0.8699, 0.9298, 0.5692], ["Nb", 0.3842, 0.0446, 0.8405], ["O", 0.0412, 0.3068, 0.1971], ["O", 0.0853, 0.7364, 0.1762], ["Nb", 0.3174, 0.5429, 0.9211], ["O", 0.1103, 0.807, 0.9492], ["O", 0.6254, 0.6898, 0.1701], ["Nb", 0.5398, 0.432, 0.6946], ["O", 0.5411, 0.3651, 0.0709], ["Mg", 0.1722, 0.3331, 0.3264], ["O", 0.5824, 0.3346, 0.8257], ["Mg", 0.913, 0.4291, 0.2062], ["O", 0.4972, 0.7935, 0.4662], ["Nb", 0.1922, 0.378, 0.5771], ["O", 0.8843, 0.7191, 0.0784], ["O", 0.2349, 0.402, 0.9228], ["Nb", 0.8907, 0.1361, 0.9249], ["Mg", 0.5251, 0.5447, 0.1715], ["Nb", 0.8605, 0.7606, 0.5685], ["O", 0.1497, 0.0571, 0.5329], ["Mg", 0.8168, 0.554, 0.7708], ["Mg", 0.4161, 0.2331, 0.0757], ["O", 0.169, 0.6205, 0.3541], ["O", 0.5023, 0.8975, 0.2611], ["O", 0.8341, 0.9843, 0.9179], ["O", 0.396, 0.6364, 0.2947], ["Mg", 0.8466, 0.9283, 0.757], ["O", 0.7957, 0.7445, 0.7187], ["O", 0.9564, 0.6245, 0.5681], ["Nb", 0.6734, 0.3475, 0.9674], ["Mg", 0.0138, 0.0218, 0.6257], ["O", 0.022, 0.8691, 0.721], ["O", 0.5018, 0.899, 0.8985], ["O", 0.6568, 0.9903, 0.4288], ["Mg", 0.1397, 0.3977, 0.0676], ["Mg", 0.9162, 0.4734, 0.4803], ["O", 0.5383, 0.2616, 0.3595], ["Mg", 0.464, 0.4105, 0.438], ["O", 0.2399, 0.4469, 0.2072], ["O", 0.7589, 0.3776, 0.1461], ["Mg", 0.3951, 0.1949, 0.5825], ["O", 0.2086, 0.5332, 0.6078], ["O", 0.3054, 0.7781, 0.1661], ["O", 0.686, 0.7428, 0.9316], ["O", 0.7411, 0.1911, 0.0052], ["Nb", 0.6019, 0.8176, 0.8029], ["Nb", 0.0923, 0.1635, 0.1268], ["O", 0.177, 0.1594, 0.3028], ["O", 0.5831, 0.4676, 0.3144], ["O", 0.4719, 0.1242, 0.9545], ["O", 0.2189, 0.7561, 0.6114], ["O", 0.9492, 0.1005, 0.7638], ["Nb", 0.2415, 0.611, 0.2147], ["Mg", 0.6556, 0.8295, 0.3576], ["O", 0.8747, 0.1743, 0.5543], ["O", 0.4211, 0.512, 0.7928], ["O", 0.2522, 0.6619, 0.822], ["O", 0.2563, 0.8898, 0.3701], ["O", 0.9166, 0.577, 0.3064], ["Nb", 0.1684, 0.8029, 0.76], ["O", 0.2491, 0.1214, 0.8434], ["Mg", 0.7645, 0.079, 0.1359], ["Mg", 0.5834, 0.6584, 0.561], ["O", 0.5049, 0.7347, 0.7039], ["Mg", 0.4954, 0.981, 0.0682], ["O", 0.7454, 0.4818, 0.924], ["Mg", 0.8219, 0.0545, 0.4397], ["O", 0.9766, 0.0217, 0.3605], ["O", 0.1845, 0.5997, 0.0365], ["O", 0.442, 0.0732, 0.4589], ["O", 0.1272, 0.9895, 0.1641], ["Nb", 0.1351, 0.0215, 0.3784], ["O", 0.8147, 0.3769, 0.3757], ["O", 0.6676, 0.9381, 0.1011], ["Nb", 0.3941, 0.8054, 0.3374], ["O", 0.9699, 0.6169, 0.8506], ["O", 0.2819, 0.9066, 0.7846], ["O", 0.3009, 0.3383, 0.4522], ["O", 0.7153, 0.1566, 0.2826], ["Nb", 0.9469, 0.7322, 0.2762], ["O", 0.7283, 0.7226, 0.4795], ["O", 0.4061, 0.5733, 0.0515], ["Mg", 0.1183, 0.6592, 0.512], ["O", 0.4746, 0.1094, 0.1873], ["O", 0.4513, 0.0685, 0.6921], ["Mg", 0.3486, 0.6305, 0.6629], ["O", 0.0693, 0.3069, 0.6942], ["O", 0.86, 0.4215, 0.6412], ["O", 0.6628, 0.9348, 0.7081], ["Nb", 0.545, 0.0987, 0.3344], ["O", 0.8046, 0.8223, 0.2587], ["O", 0.6624, 0.5367, 0.6779], ["Nb", 0.2003, 0.8705, 0.0766], ["O", 0.9916, 0.4971, 0.0672]]}, "structure_after_r2scan": {"lattice_angstrom": [[11.229, -0.133, -0.18], [-0.133, 11.399, -0.063], [-0.18, -0.063, 11.334]], "sites_fractional": [["Mg", 0.1846, 0.2629, 0.8228], ["O", 0.237, 0.2203, 0.1061], ["O", 0.293, 0.2947, 0.6773], ["Nb", 0.6834, 0.344, 0.2939], ["O", 0.4543, 0.5286, 0.5619], ["Nb", 0.9045, 0.2827, 0.6779], ["O", 0.0588, 0.2151, 0.9635], ["O", 0.0632, 0.3817, 0.4582], ["Nb", 0.7297, 0.7845, 0.0995], ["O", 0.3238, 0.9542, 0.012], ["O", 0.5206, 0.3062, 0.5759], ["O", 0.9349, 0.0731, 0.0751], ["O", 0.8372, 0.283, 0.8265], ["Nb", 0.0155, 0.6344, 0.0018], ["O", 0.037, 0.8204, 0.399], ["Mg", 0.5257, 0.9631, 0.5575], ["O", 0.8769, 0.9364, 0.5811], ["Nb", 0.3994, 0.0441, 0.8415], ["O", 0.0269, 0.2892, 0.1988], ["O", 0.0928, 0.7284, 0.1702], ["Nb", 0.3224, 0.5401, 0.9273], ["O", 0.1121, 0.8024, 0.9449], ["O", 0.6255, 0.7052, 0.1915], ["Nb", 0.5318, 0.419, 0.6928], ["O", 0.5314, 0.3433, 0.0561], ["Mg", 0.1656, 0.3192, 0.3262], ["O", 0.585, 0.3173, 0.8171], ["Mg", 0.9137, 0.4262, 0.2132], ["O", 0.5002, 0.7961, 0.4667], ["Nb", 0.1915, 0.385, 0.5758], ["O", 0.8891, 0.7166, 0.0865], ["O", 0.2285, 0.4039, 0.9223], ["Nb", 0.8933, 0.1379, 0.918], ["Mg", 0.5217, 0.5663, 0.197], ["Nb", 0.861, 0.7692, 0.5994], ["O", 0.1331, 0.0411, 0.5345], ["Mg", 0.8061, 0.5454, 0.7808], ["Mg", 0.4072, 0.2118, 0.0464], ["O", 0.1643, 0.6256, 0.357], ["O", 0.5021, 0.904, 0.2576], ["O", 0.8044, 0.0094, 0.8677], ["O", 0.3922, 0.6335, 0.301], ["Mg", 0.7885, 0.0346, 0.6937], ["O", 0.7817, 0.7261, 0.7334], ["O", 0.9621, 0.6497, 0.5515], ["Nb", 0.6669, 0.3418, 0.9673], ["Mg", 0.035, 0.9946, 0.6618], ["O", 0.0309, 0.8238, 0.7041], ["O", 0.4952, 0.8858, 0.8779], ["O", 0.6527, 0.994, 0.4247], ["Mg", 0.1308, 0.3781, 0.0614], ["Mg", 0.9223, 0.4895, 0.4791], ["O", 0.5323, 0.2627, 0.3505], ["Mg", 0.4582, 0.4044, 0.4354], ["O", 0.2198, 0.4445, 0.2093], ["O", 0.7488, 0.387, 0.1525], ["Mg", 0.3848, 0.1898, 0.5722], ["O", 0.2041, 0.5416, 0.611], ["O", 0.3134, 0.7727, 0.1628], ["O", 0.681, 0.749, 0.9447], ["O", 0.7607, 0.203, 0.0116], ["Nb", 0.6141, 0.8149, 0.796], ["Nb", 0.0923, 0.1502, 0.1349], ["O", 0.1648, 0.1419, 0.3101], ["O", 0.5827, 0.4732, 0.3261], ["O", 0.5149, 0.0977, 0.9505], ["O", 0.251, 0.7651, 0.6218], ["O", 0.9664, 0.1162, 0.7571], ["Nb", 0.2354, 0.6065, 0.2175], ["Mg", 0.6651, 0.8293, 0.3632], ["O", 0.8162, 0.1745, 0.5796], ["O", 0.4197, 0.5019, 0.7974], ["O", 0.2804, 0.6769, 0.8337], ["O", 0.2624, 0.8912, 0.3692], ["O", 0.9209, 0.5797, 0.312], ["Nb", 0.184, 0.8035, 0.7664], ["O", 0.31, 0.1677, 0.8857], ["Mg", 0.7757, 0.0882, 0.142], ["Mg", 0.5875, 0.6469, 0.5578], ["O", 0.5194, 0.7175, 0.7051], ["Mg", 0.5055, 0.9691, 0.0723], ["O", 0.7315, 0.4829, 0.9291], ["Mg", 0.8106, 0.0779, 0.4314], ["O", 0.9528, 0.0378, 0.3473], ["O", 0.1879, 0.6007, 0.0325], ["O", 0.4335, 0.0726, 0.448], ["O", 0.1258, 0.975, 0.1645], ["Nb", 0.109, 0.0022, 0.3812], ["O", 0.8163, 0.3792, 0.3827], ["O", 0.6836, 0.9408, 0.106], ["Nb", 0.3941, 0.809, 0.334], ["O", 0.9668, 0.6023, 0.8542], ["O", 0.2368, 0.9543, 0.7844], ["O", 0.2947, 0.3337, 0.4504], ["O", 0.7156, 0.1625, 0.285], ["Nb", 0.9603, 0.7324, 0.2782], ["O", 0.7332, 0.7301, 0.4927], ["O", 0.4131, 0.5613, 0.0614], ["Mg", 0.1318, 0.6845, 0.5149], ["O", 0.472, 0.1064, 0.1768], ["O", 0.4419, 0.0633, 0.6852], ["Mg", 0.3579, 0.6269, 0.6701], ["O", 0.0732, 0.3122, 0.689], ["O", 0.8709, 0.4345, 0.64], ["O", 0.6479, 0.9294, 0.6832], ["Nb", 0.5398, 0.098, 0.3273], ["O", 0.819, 0.8208, 0.2684], ["O", 0.6602, 0.518, 0.6741], ["Nb", 0.206, 0.865, 0.0748], ["O", 0.992, 0.4902, 0.0734]]}, "run_times": ["r²SCAN and HSE06 on the channel's crystal in our DFT code (4 atoms): 11 s on 16 vCPUs (Intel Xeon).", "melt and quench of the insulator on the channel with PET-MAD, 10 runs (287 atoms): 657 to 1,606 s each on 16 vCPUs (AMD EPYC, Intel Xeon).", "r²SCAN relaxation of the stack in our DFT code, 10 runs (377 atoms): 458 to 777 s each on 16 vCPUs (AMD EPYC, Intel Xeon).", "melt, quench and vibrations of the glass with PET-MAD, on its energy's gradient, 6 runs (110 atoms): 4,148 to 4,518 s each on 4 vCPUs (AMD EPYC).", "r²SCAN relaxation of the glass in our DFT code, 6 runs (110 atoms): 170 to 470 s each on 16 vCPUs (AMD EPYC, Intel Xeon).", "levels of the glass in our DFT code, once with HSE06 and twice with dielectric-dependent PBE0, 6 runs (110 atoms): 297 to 519 s each on 16 vCPUs (AMD EPYC)."]}